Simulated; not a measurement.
{"series": "RuCl2(CO)3* + Al* → RuCl(CO)3* + AlCl* on RuAl(100)", "what_changes": "the layer that covers the face", "about": "These values are gathered from the members' own records, and the series may have further members that aren't given here. A pair of members is compared in the methods that have both. The methods disagree on it if two put it in opposite orders, each by more than any stated margin, and it's otherwise too close to tell if one is within that margin. Signs are counted likewise. A percentage is null where the mean size is within the margin. Agreement between methods doesn't show that they're right.", "quantities": [{"quantity": "the top above the reactants, in eV", "methods_and_checks": ["Plane-wave PAW DFT. rev-vdW-DF2 made the structures and vibrations, from starts that learned potentials proposed, and r²SCAN+rVV10, optB88-vdW and RPBE are single points on those structures. optB88-vdW is close kin to rev-vdW-DF2, so their agreement shows little. RPBE has no dispersion, so it binds large fragments too weakly, to the slab and to each other. A star marks what is adsorbed. Energies are electronic, with no zero-point energy unless they say so. PET-MAD ran with D3 dispersion. A covered cell keeps its whole layer, and no barrier to getting through that is counted. Against 15 barriers of small molecules on Ru, Rh, Ir and NiAl, derived from measurements (three are those of functionals that match molecular beams, one of them RPBE), the mean absolute error was 0.41 eV (46% of the mean size) in rev-vdW-DF2, 0.50 (55%) in r²SCAN+rVV10, 0.35 (39%) in optB88-vdW and 0.16 (18%) in RPBE. On average rev-vdW-DF2 put the 7 from the gas 0.56 eV (77%) too low, the 5 splittings on the surface 0.29 eV (31%) too low and the 3 recombinations 0.28 eV (22%) too high. In rev-vdW-DF2, 29 differences between them of over 0.2 eV (0.87 on average) were 58% off, and 86% had the right sign. So rev-vdW-DF2 missed our pass mark (0.2 eV and 25%, with differences under 50% off and 85% right in sign). RPBE met it. Trends between faces are barely tested. No measured case had a halogen, a precursor or a large ligand, or was on Mo or a silicide. That check is of clean faces. Among spectators only two values were checked, water's binding among O on Ru and CO's barrier to burning among O on Rh (with 0.44 of a layer, against the measured 0.5), and the mean absolute error was 0.18 eV (20% of the mean size) in rev-vdW-DF2, 0.33 (37%) in r²SCAN+rVV10, 0.18 (21%) in optB88-vdW and 0.27 (30%) in RPBE. These are too few for a pass."], "members": [{"member": "none", "rev-vdW-DF2": -0.1, "r²SCAN+rVV10": -0.05, "optB88-vdW": -0.11, "RPBE": 0.26}, {"member": "Al*, 24 in the cell, or 14.9 a nm²", "note": "In DFT a rough band between a minimum of the reactants and one of the products showed no saddle above both, so the top is the highest minimum on it. Its own record lists doubts.", "rev-vdW-DF2": 0.23, "r²SCAN+rVV10": 0.36, "optB88-vdW": 0.24, "RPBE": 0.34}], "agreement": {"margin": 0.05, "all methods but RPBE": {"on_each_member's_sign": {"agree": 1, "disagree": 0, "too_close_to_tell": 1}, "on_each_pair's_order": {"agree": 1, "disagree": 0}}, "all methods": {"on_each_member's_sign": {"agree": 1, "disagree": 1}, "on_each_pair's_order": {"agree": 1, "disagree": 0}}, "r²SCAN+rVV10 against rev-vdW-DF2": {"on_each_member's_sign": {"agree": 1, "disagree": 0, "too_close_to_tell": 1}, "on_each_pair's_order": {"agree": 1, "disagree": 0}, "mean_difference": 0.09, "mean_absolute_difference_as_percent_of_the_mean_size": 54.5, "mean_absolute_difference_in_changes_between_members_as_percent_of_their_mean_size": 24.2}, "optB88-vdW against rev-vdW-DF2": {"on_each_member's_sign": {"agree": 2, "disagree": 0}, "on_each_pair's_order": {"agree": 1, "disagree": 0}, "mean_difference": 0.0, "mean_absolute_difference_as_percent_of_the_mean_size": 6.1, "mean_absolute_difference_in_changes_between_members_as_percent_of_their_mean_size": 6.1}, "RPBE against rev-vdW-DF2": {"on_each_member's_sign": {"agree": 1, "disagree": 1}, "on_each_pair's_order": {"agree": 1, "disagree": 0}, "mean_difference": 0.235, "mean_absolute_difference_as_percent_of_the_mean_size": 142.4, "mean_absolute_difference_in_changes_between_members_as_percent_of_their_mean_size": 75.8}}}]}